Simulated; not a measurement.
{"formula": "Hf2ZrNiPd3As4", "space_group": "Pm", "property": "Seebeck coefficient against doping and temperature", "of": {"carriers": "electrons"}, "method": {"name": "Boltzmann equation at a constant relaxation time, on HSE06's bands with spin–orbit coupling, as our own script fitted them to its levels and r²SCAN's", "program": "The DFT code and BoltzTraP2 26.3.1", "known_error": "In our tests on five undoped semimetals at 300 K, it had the wrong sign in two, and missed the measured coefficients by 8 to 79 μV/K, while it gave another, Fe₂VAl, a false gap of about 1 eV. In later tests with the DFT code on ScAs and WSi₂, whose bands overlap by over 1 eV, it had the right signs, and missed their small coefficients by up to 7 μV/K. Our only test on a doped crystal whose bands overlap by over 0.1 eV in r²SCAN was Cu₃SbSe₄, which is really a semiconductor, and there it missed measured coefficients by up to 370 μV/K."}, "notes": ["BoltzTraP2 interpolated the bands from 669 k-points that symmetry leaves distinct, and misses further points near the edges by about 3 meV.", "Each mass is that of one parabolic band with as many electrons and the same conductivity or Seebeck coefficient. Those are of the electrons alone, and count the undoped crystal's own among them.", "The values without an axis are for grains of all orientations side by side. In so low a symmetry the axes are the conductivity's principal ones, which are found anew at each doping and temperature.", "While one sign of carrier conducts, the coefficient depends on how the relaxation time changes with energy, and not on its length. The second set of values has scattering in proportion to the density of states, which in doped crystals missed measurements by more, nearly always falling short, and sometimes had the wrong sign. Among undoped semimetals it had the measured sign in CoSi, NbP, NbAs, TaAs and ScAs, but on r²SCAN's bands not in Fe₂VAl.", "Doping only moves the Fermi level in the static crystal's bands, which is crude at 10²¹ per cm³. Phonon drag and polarons are left out, and whether the crystal can be so doped or so heated isn't calculated."], "caution": "Some of these results are doubtful; see the notes after them.", "values": {"net_doping_per_cm3": [1e+18, 1e+19, 1e+20, 1e+21], "seebeck_coefficient_microvolt_per_K": {"300 K": [-8, -8, -10, -21], "600 K": [1, 0, -6, -38], "900 K": [5, 5, -2, -46]}, "seebeck_coefficient_with_scattering_by_density_of_states_microvolt_per_K": {"300 K": [-4, -4, -6, -6], "600 K": [10, 9, 5, -2], "900 K": [21, 21, 18, 7]}, "seebeck_coefficient_by_axis_microvolt_per_K": {"best conducting": {"300 K": [-9, -9, -10, -18], "600 K": [6, 6, -2, -29], "900 K": [19, 18, 11, -29]}, "second": {"300 K": [-14, -14, -18, -24], "600 K": [-18, -18, -25, -42], "900 K": [-21, -22, -28, -53]}, "third": {"300 K": [11, 11, 10, -26], "600 K": [18, 18, 15, -70], "900 K": [2, 1, -5, -99]}}, "conductivity_over_relaxation_time_1e18_per_ohm_m_s": {"300 K": [20, 20, 20, 29], "600 K": [22, 22, 22, 29], "900 K": [25, 25, 25, 30]}, "conductivity_over_relaxation_time_by_axis_1e18_per_ohm_m_s": {"best conducting": {"300 K": [34, 35, 35, 48], "600 K": [38, 38, 38, 48], "900 K": [44, 44, 43, 49]}, "second": {"300 K": [17, 17, 18, 31], "600 K": [19, 19, 19, 30], "900 K": [21, 21, 22, 30]}, "third": {"300 K": [8.0, 8.0, 7.8, 6.7], "600 K": [8.4, 8.4, 8.2, 8.7], "900 K": [9.2, 9.2, 9.1, 11]}}, "undoped_seebeck_coefficient_microvolt_per_K": {"300 K": -8, "600 K": 1, "900 K": 5}, "undoped_seebeck_coefficient_with_scattering_by_density_of_states_microvolt_per_K": {"300 K": -4, "600 K": 10, "900 K": 21}, "undoped_seebeck_coefficient_by_axis_microvolt_per_K": {"best conducting": {"300 K": -9, "600 K": 6, "900 K": 19}, "second": {"300 K": -14, "600 K": -17, "900 K": -21}, "third": {"300 K": 11, "600 K": 18, "900 K": 2}}, "undoped_conductivity_over_relaxation_time_1e18_per_ohm_m_s": {"300 K": 20, "600 K": 22, "900 K": 25}, "undoped_conductivity_over_relaxation_time_by_axis_1e18_per_ohm_m_s": {"best conducting": {"300 K": 34, "600 K": 38, "900 K": 44}, "second": {"300 K": 17, "600 K": 19, "900 K": 21}, "third": {"300 K": 8.0, "600 K": 8.4, "900 K": 9.2}}, "undoped_carriers_of_each_sign_per_cm3": {"300 K": 1.9e+20, "600 K": 2.5e+20, "900 K": 3.4e+20}, "fermi_level_above_the_conduction_band_bottom_eV": {"300 K": [0.1, 0.11, 0.12, 0.29], "600 K": [0.1, 0.1, 0.12, 0.28], "900 K": [0.1, 0.1, 0.12, 0.26]}, "conductivity_mass_in_electron_masses": {"300 K": [0.55, 0.56, 0.62, 1.0], "600 K": [0.7, 0.7, 0.74, 1.1], "900 K": [0.86, 0.87, 0.89, 1.2]}, "seebeck_mass_in_electron_masses": {"300 K": [0.84, 0.84, 0.83, 0.92], "600 K": [0.9, 0.9, 0.9, 0.98], "900 K": [0.96, 0.96, 0.97, 1.1]}, "highest_power_factor_over_relaxation_time_1e10_W_per_m_K2_s": {"300 K": 1.2, "600 K": 4.2, "900 K": 6.3}, "doping_at_that_power_factor_per_cm3": {"300 K": 1e+21, "600 K": 1e+21, "900 K": 1e+21}, "seebeck_coefficient_at_that_power_factor_microvolt_per_K": {"300 K": -21, "600 K": -38, "900 K": -46}, "overlap_of_these_bands_eV": 0.32}, "structure": {"cell": {"a": 6.611, "b": 3.879, "c": 7.513, "beta": 90.32}, "sites": [["Hf", "1a", 0, 0, 0], ["Hf", "1b", 0.0744, 0.5, 0.6192], ["Zr", "1a", 0.5112, 0, 0.138], ["Ni", "1a", 0.9177, 0, 0.369], ["Pd", "1a", 0.4053, 0, 0.7518], ["Pd", "1b", 0.1679, 0.5, 0.2511], ["Pd", "1b", 0.7038, 0.5, 0.8794], ["As", "1a", 0.3053, 0, 0.4374], ["As", "1a", 0.7961, 0, 0.6702], ["As", "1b", 0.2896, 0.5, 0.9374], ["As", "1b", 0.7816, 0.5, 0.2222]], "relaxed_in": "r²SCAN", "starting_structure": "a calculated one from the Open Quantum Materials Database"}, "ground_state": {"method": "r²SCAN", "program": "dft", "energy_above_hull_meV_per_atom": 15, "magnetic_order": "none"}, "notes_on_the_results": {"notes": ["The bands are r²SCAN's, corrected by a fit to HSE06's own levels at 54 k-points. Near the edges the fit misses a point that is left out of it by about 10 meV, on average.", "The bands have an overlap of 0.32 eV, against an overlap of 0.23 eV in r²SCAN with spin–orbit coupling. A narrow gap or an overlap can change much with the method, and these results with it. HSE06 was made self-consistent on a thin k-mesh, which can widen a narrow gap by about 0.05 eV.", "Within 0.3 eV of their bottom, the conduction bands have minima at a point near k = (0.12, 0, 0.35) (2 valleys, in one spin–orbit branch), at a point near k = (0.38, 0, 0.48) (2 valleys, in one spin–orbit branch, 0.01 eV higher), at a point near k = (0.15, 0, 0.35) (2 valleys, in one spin–orbit branch, 0.02 eV higher) and at a point near k = (0.43, 0, −0.48) (2 valleys, in one spin–orbit branch, 0.04 eV higher). Here k is in the reciprocal axes of the conventional cell. Valleys with a barrier of under 15 meV between them count as one. Where the coupling parts the spins, a valley that is named for a point may lie beside it.", "If the real crystal has a gap, even HSE06 may leave it too narrow or closed, since the structure was relaxed without one, which can move the bonds that set it.", "The undoped crystal's own electrons and holes change the coefficient by 10 μV/K or more up to 10²⁰ per cm³ at 300 K, up to 10²¹ at 600 K and up to 10²¹ at 900 K, and the second set's often at heavier doping and lower temperature too. Those values, of which some even have their sign reversed, hang on the overlap, and on giving electrons and holes the same relaxation time.", "The undoped values hang on the overlap, and the coefficient above all on the assumption that electrons and holes have the same relaxation time.", "The highest power factor is sought among the dopings of 10¹⁷ to 10²¹ per cm³ that give the coefficient the carriers' own sign, and leave the Fermi level within 0.5 eV of the overlap. At 300, 600 and 900 K it is still rising at one of those limits. At 300, 600 and 900 K its coefficient is under 100 μV/K in size, so the carriers' own conduction of heat would leave a poor thermoelectric."]}, "run_times": {"this_property": ["r²SCAN+SOC single point with band energies, 14 runs (11 atoms, 280 k-points): from 49 s (bands at 64 k-points) to 2.7 min (bands at 12 k-points) on 16 vCPUs, summing to 18 min.", "Gaussian-process model of a hybrid's correction to the bands, 4 runs: 3 to 4 s each on 4 vCPUs (Intel Xeon), summing to 15 s.", "HSE06+SOC single point with band energies, 7 runs (11 atoms, 30 k-points, bands at 6 k-points, light settings): 1.8 to 6.2 min each on 32 vCPUs, summing to 28 min.", "BoltzTraP2, band interpolation and Boltzmann transport (11 atoms, 16 bands, 669 irreducible k-points): 38 s on 4 vCPUs (Intel Xeon).", "BoltzTraP2, band interpolation and search for valleys (11 atoms, 16 bands, 669 irreducible k-points): 30 s on 4 vCPUs (Intel Xeon).", "Together these used 20 vCPU-hours."]}}